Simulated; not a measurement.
{"formula": "Bi2Mo2O9", "space_group": "P2_1/c", "property": "relaxed structure and ground state", "method": {"name": "RPBE", "program": "dft", "in_general": "The crystal is relaxed with density functional theory in a plane-wave PAW code, using RPBE, a GGA functional, with spin. DFT starts from a learned potential's guess (PET-MAD or PET-OMat) where that lies near the starting structure, and from the starting structure too where the guess goes far. A few collinear magnetic orders are tried wherever a moment survives, and the relaxation keeps the starting symmetry unless such an order lowers it. All this is at 0 K, for perfectly ordered crystals, without zero-point energy, spin–orbit coupling, a Hubbard U or long-range dispersion forces.", "caveats": ["Spin–orbit coupling, which is left out, may narrow this gap. In our tests on 266 insulators with bismuth, pooled over methods from PBE and r²SCAN to hybrids and G₀W₀, it took 0.45 eV off the gap in the median, and up to 1.7."]}, "structure": {"cell": {"a": 12.401, "b": 11.224, "c": 17.639, "beta": 134.7}, "sites": [["Bi", "4e", 0.0033, 0.1334, 0.2401], ["Bi", "4e", 0.3497, 0.5982, 0.2583], ["Bi", "4e", 0.3295, 0.6409, 0.6093], ["Bi", "4e", 0.3771, 0.1202, 0.6028], ["Mo", "4e", 0.0013, 0.6288, 0.9203], ["Mo", "4e", 0.0121, 0.6254, 0.5956], ["Mo", "4e", 0.3238, 0.6201, 0.9208], ["Mo", "4e", 0.3417, 0.1316, 0.9255], ["O", "4e", 0.0717, 0.2484, 0.6725], ["O", "4e", 0.0644, 0.5119, 0.8932], ["O", "4e", 0.0729, 0.0008, 0.8969], ["O", "4e", 0.0908, 0.7381, 0.6943], ["O", "4e", 0.1327, 0.1924, 0.0269], ["O", "4e", 0.1515, 0.0687, 0.6013], ["O", "4e", 0.1642, 0.571, 0.6091], ["O", "4e", 0.1662, 0.6818, 0.0555], ["O", "4e", 0.2107, 0.5089, 0.8224], ["O", "4e", 0.2165, 0.2511, 0.8913], ["O", "4e", 0.2167, 0.7443, 0.9031], ["O", "4e", 0.2396, 0.009, 0.8366], ["O", "4e", 0.4148, 0.5542, 0.0461], ["O", "4e", 0.4432, 0.0832, 0.0614], ["O", "4e", 0.4552, 0.67, 0.914], ["O", "4e", 0.461, 0.1778, 0.9114], ["O", "4e", 0.4529, 0.7418, 0.7569], ["O", "4e", 0.4815, 0.0184, 0.7491]], "relaxed_in": "RPBE", "starting_structure": "a measured one from the Crystallography Open Database", "before_relaxation": {"space_group": "P2_1/c", "cell": {"a": 11.899, "b": 10.813, "c": 16.86, "beta": 134.76}, "sites": [["Bi", "4e", 0.0027, 0.1232, 0.2441], ["Bi", "4e", 0.3408, 0.6228, 0.253], ["Bi", "4e", 0.345, 0.6229, 0.6033], ["Bi", "4e", 0.3566, 0.1209, 0.6002], ["Mo", "4e", 0.0053, 0.625, 0.9216], ["Mo", "4e", 0.0079, 0.6272, 0.5893], ["Mo", "4e", 0.3301, 0.623, 0.9173], ["Mo", "4e", 0.3365, 0.1321, 0.9209], ["O", "4e", 0.075, 0.241, 0.674], ["O", "4e", 0.079, 0.505, 0.899], ["O", "4e", 0.091, 0.006, 0.907], ["O", "4e", 0.098, 0.74, 0.694], ["O", "4e", 0.137, 0.2, 0.038], ["O", "4e", 0.143, 0.056, 0.595], ["O", "4e", 0.158, 0.563, 0.605], ["O", "4e", 0.168, 0.687, 0.056], ["O", "4e", 0.211, 0.512, 0.808], ["O", "4e", 0.214, 0.249, 0.899], ["O", "4e", 0.22, 0.743, 0.909], ["O", "4e", 0.227, 0.011, 0.823], ["O", "4e", 0.432, 0.546, 0.044], ["O", "4e", 0.436, 0.066, 0.053], ["O", "4e", 0.449, 0.692, 0.903], ["O", "4e", 0.453, 0.187, 0.903], ["O", "4e", 0.467, 0.739, 0.752], ["O", "4e", 0.472, 0.007, 0.745]]}}, "values": {"volume_Å3_per_atom": 16.78, "density_g_per_cm3": 5.74, "formation_energy_eV_per_atom": -1.63, "band_gap_eV": 3.05, "least_direct_gap_eV": 3.09, "magnetic_order": "none"}, "measured": ["The calculation began from the structure of COD 1529758 (Chen and Sleight, Journal of Solid State Chemistry, 1986)."], "notes_on_the_results": {"notes": ["Relaxed Bi₂Mo₂O₉: space group P2_1/c, 104 atoms in the primitive cell, 16.78 Å³ per atom, 5.74 g/cm³", "Neighbours: Bi1 has 8 O at 2.31 to 2.78 Å [BiO₈ square antiprism]. Bi2 has 6 O (3 at 2.19 to 2.29 and 3 at 2.72 to 2.81 Å) [1 more O at 3.14 Å]. Bi3 and Bi4 have 5 O (4 at 2.19 to 2.50 and 1 at 2.84 to 2.90 Å) [2 more O at 3.08 to 3.15 Å]. Mo1, Mo2, Mo3 and Mo4 have 4 O at 1.73 to 1.84 Å [MoO₄ tetrahedron, angles 105 to 116°]. O1, O3, O7, O9, O10, O11, O13, O14 and O15 have 1 Mo at 1.76 to 1.84 Å and 1 Bi at 2.19 to 2.45 Å (Mo–O–Bi 136 to 149°). O2, O4 and O16 have 1 Mo at 1.74 to 1.79 Å and 1 Bi at 2.59 to 2.90 Å (Mo–O–Bi 136 to 154°). O5 has 1 Mo at 1.73 Å. O6, O8 and O12 have 1 Mo at 1.78 to 1.83 Å and 2 Bi at 2.50 to 2.84 Å. O17 and O18 have 3 Bi at 2.19 to 2.32 Å. The shortest Bi–Bi distance is 3.62 Å, Bi–Mo 3.78 Å and Mo–Mo 3.99 Å.", "Formation energy: −1.630 eV per atom, from rhombohedral Bi (space group R-3m), bcc Mo (space group Im-3m) and O₂ molecules.", "Magnetism: no moments survive from a start with parallel spins.", "Band gap (RPBE): 3.05 eV, indirect, from a point near k = (0, 0, 0.39) to Γ. At their nearest, the two edges' k-points lie 0.19 Å⁻¹ apart. The least direct gap is 3.09 eV, at Γ. Spin–orbit coupling, which is left out, may narrow this gap. In our tests on 266 insulators with bismuth, pooled over methods from PBE and r²SCAN to hybrids and G₀W₀, it took 0.45 eV off the gap in the median, and up to 1.7. Here k is in the reciprocal axes of the conventional cell."]}, "run_times": {"this_calculation": ["The learned potential PET-MAD, first guess at the structure, which DFT may not use (104 atoms): 50 s on 4 vCPUs (AMD EPYC).", "RPBE single point, 2 runs (104 atoms): 81 s (8 k-points, spin-polarised) and 85 s (36 k-points) on 16 vCPUs.", "RPBE relaxation (104 atoms, 8 k-points, 12 steps): 90 s on 16 vCPUs (AMD EPYC).", "RPBE single point with band energies, 3 runs (104 atoms, 8 k-points): from 59 s (bands at 20 k-points) to 1.8 min (bands at 42 k-points) on 16 vCPUs, summing to 4.6 min.", "Together these used 2.4 vCPU-hours."]}}